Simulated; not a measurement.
{"formula": "Ba2TmNbO6", "space_group": "Fm-3m", "property": "point defect", "of": {"defect": "Eu on Tm's site"}, "method": {"name": "HSE06 supercell at one k-point, with the atoms held where r²SCAN left them after a search in PBEsol, and corrected for its size", "program": "VASP 6.6.1, with our DFT code for the band gap and the permittivities, and pydefect 0.10.1 for the correction", "known_error": "Levels of a 4f shell weren't checked against measurement, but in r²SCAN Eu's lay 1.1 and 2.9 eV nearer the valence band, in two crystals, than an empirical model of spectra puts them."}, "notes": ["Each charge's spin was set by Hund's rule. An electron that might trap itself beside it wasn't sought. Only the nearest neighbours are listed, so longer bonds may be left out.", "In such a compound of Nb, HSE06's gap may be too wide as well as too narrow, and the levels' depths err with it.", "The remaining notes are on the crystal's structure and ground state.", "Tm is calculated as trivalent, with its 4f electrons held in the core, so their moment and levels are left out. Its PAW file is pslibrary's, regenerated with an added f projector that was set by agreement with VASP.", "Tm's empty 4f level may really lie below the conduction band, and narrow the gap.", "The gap in r²SCAN is usually too narrow, unless a real 4f level lies inside it."], "caution": "Some of these results are doubtful; see the notes after them.", "structure": {"cell": {"a": 8.396}, "sites": [["Ba", "8c", 0.25, 0.25, 0.25], ["Tm", "4a", 0, 0, 0], ["Nb", "4b", 0.5, 0.5, 0.5], ["O", "24e", 0.2622, 0, 0]], "relaxed_in": "r²SCAN", "starting_structure": "a calculated one from the Materials Project"}, "values": {"host_band_gap_eV": 4.5, "stable_charges": null, "transition_levels": [{"charges": "+2/0", "above_valence_band_eV": null, "below_conduction_band_eV": null}, {"charges": "0/-1", "above_valence_band_eV": null, "below_conduction_band_eV": null}]}, "ground_state": {"method": "r²SCAN", "program": "our DFT code", "energy_above_hull_meV_per_atom": 0, "magnetic_order_without_4f_moments": "none"}, "notes_on_the_results": {"notes": ["Charges from +2 to −2 were calculated, in a supercell of 60 atoms whose images lie 10.3 Å apart. There, at one mean-value k-point, away from Γ, VASP relaxed 17 defect structures with PBEsol, and then, with r²SCAN, the best at each charge that the defect held. A relaxation stops, often at its first step in the second functional, once it is predicted to gain under 4 meV more in the first or 8 meV in the second, and that gain is counted. One that runs out of steps may have up to 50 meV left. The size correction (after Kumagai and Oba) uses a static permittivity of 45.", "VASP then ran HSE06 on five of the defect's structures and on the perfect cell, with the atoms held. Those are the states that were stable in r²SCAN or might become so, with any other spin that lay lowest in PBEsol but that neither of the two could hold, and the hybrid hasn't tested any other charge. The valence-band top is the perfect cell's highest level, moved by r²SCAN's step from its k-point to the true top, and the gap of 4.5 eV is HSE06's by our DFT code. The 4f electrons of Tm are held in the core, so any band edge, level or trapping that they would bring is left out.", "A carrier is widely spread in the hybrid. In so small a cell its exchange with itself and the size correction then make its level too deep, so that isn't settled.", "As the Fermi level rises through the gap, the defect's charge seems to go from +2 to 0, then −1. (+2/0) isn't settled, and came out 0.13 eV above the valence-band top and 4.37 eV below the conduction-band bottom. It takes more than one electron at once, but there the charge +1 lies 0.05 eV higher, so near that a negative U isn't shown. (0/−1) isn't settled, and came out 4.17 eV above the valence-band top and 0.33 eV below the conduction-band bottom.", "Counting from the valence-band top, the study from r²SCAN's energies, in the same gap, has (+2/+1) at 0.72 eV; (+1/0) at 1.17 eV; (0/−1) at 3.46 eV.", "At a charge of 0, with six unpaired electrons and 99% of the atoms' spin on one Eu, it has 6 O at 2.24 Å, where Tm had 6 O at 2.20 Å. At a charge of −1, with seven unpaired electrons and 94% of the atoms' spin on one Eu, it has 6 O at 2.28 Å, where Tm had 6 O at 2.20 Å. At a charge of +2, with four unpaired electrons and 75% of the atoms' spin on one Eu, it has 6 O at 2.17 to 2.21 Å, where Tm had 6 O at 2.20 Å.", "In HSE06 some of the charge is in a band at a charge of −2, so that state is left out.", "At a charge of +2 a carrier has a wide orbital, which in so small a cell gains up to 0.15 eV too much by exchange with itself, so it may be bound that much less.", "Where Eu has a partly filled d or f shell, its levels are less sure, since its structures and spins come from semilocal functionals, and a hybrid too can misplace such a shell. At a charge of +2 the host's own atoms have taken moments in the hybrid, which the runs without spin lack. That can make it far too stable, so these levels and energies can't be trusted. Spin–orbit coupling is left out, though it is strong in the f shell of Eu. That near the valence-band top, and at so high a charge, (+2/0) may not lie in the gap at all, given the error of the correction for the cell's size.", "Another form of this crystal is 1 meV per atom lower, so this one may be unstable to a distortion that this supercell can't hold."]}, "run_times": {"this_property": ["Our DFT code, r²SCAN single point (10 atoms, 4×4×4 k-mesh): 6 s on 4 vCPUs (AMD EPYC).", "Our DFT code, HSE06 single point (10 atoms, 4×4×4 k-mesh): 11 s on 16 vCPUs (AMD EPYC).", "Our DFT code, r²SCAN single point with band energies (10 atoms, 5×5×5 k-mesh, bands at 4 k-points): 5 s on 4 vCPUs (AMD EPYC).", "Our DFT code, r²SCAN DFPT Γ-point phonons, permittivity and Born charges with their ground state (10 atoms, 4×4×4 k-mesh, 4×4×4 k-mesh for the field's response in a reduced basis, 8×8×8 k-mesh for the sum of the electric susceptibility): 3.4 min on 4 vCPUs (AMD EPYC).", "pydefect, finite-size charge corrections, 22 runs: 2 to 6 s each on 4 vCPUs, summing to 57 s.", "Its runs, timed or not, include those on the perfect crystal, and the semilocal search for the defect's structures."]}}